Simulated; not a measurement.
{"fragment": "cyclo[C(CCH)CCHCHCH]", "formula": "C7H4", "face": "NiSi(111)", "about": "Part of a network of reactions for the thermal atomic layer deposition of NiSi on itself. The slab was cut from the crystal at rev-vdW-DF2's lattice (a = 5.156, b = 3.364, c = 5.600 Å), and is 8.2 Å thick, with its lowest 57% of atoms held and Ni and Si outermost. In rev-vdW-DF2 it had the lowest surface energy, by only 1 to 3%, of 39 endings of 9 low-index faces that aren't polar, each in its smallest cell, at chemical potentials midway between those of the film's equilibria with its two neighbouring solids. In rev-vdW-DF2's tests of this slab with Cl, CO and an adatom, a finer k-mesh than the energies' moved an energy of adsorption by up to 0.01 eV (0.8%), a wider cell (where the site was the same) by 0.009 eV (0.7%), and more held layers by 0.03 eV (2.3%), where the percentages are of those energies' mean size.", "method": "Plane-wave PAW DFT. rev-vdW-DF2 made the structures and vibrations, from starts that learned potentials proposed, and r²SCAN+rVV10, optB88-vdW and RPBE are single points on those structures. optB88-vdW is close kin to rev-vdW-DF2, so their agreement shows little, and RPBE has no dispersion, so it binds large fragments too weakly. A star marks what is adsorbed. Each fragment is alone in its cell on a clean face, where a film that grows is crowded and rough. Energies are electronic, with no zero-point energy unless they say so. The slab is Ni42Si48, with its lowest 51 atoms held, in a cell of 1.16 nm² by 27.5 Å, with a dipole correction. Its k-mesh is 2×2 shifted for structures and 3×3 shifted for energies, which are extrapolated from a Gaussian smearing of 0.2 eV. Each energy had a search for lower electronic states. rev-vdW-DF2's also tested for a magnet, and the other methods have spin only where it found one. Free molecules and solids were relaxed in rev-vdW-DF2 too, in cells and meshes of their own, and each method has one cutoff for them and the slab. Atoms count as bonded within 1.22 times the sum of their covalent radii plus 0.1 Å, and hollows of different stacking aren't told apart. Wavenumbers are with the slab held still, so by the reduced mass the stretch of a bond to one of its atoms is too low, by up to about half where that atom is much the lighter.", "search": "The learned potential PET-MAD relaxed 112 starts, which were made by docking it at random sites. It then tried 96 changes to the lowest. Another learned potential relaxed 144 more starts. DFT relaxed 6 of the proposed structures. Its state came from none of those searches' starts, but from a second search or a saddle's descent.", "known_errors": ["Against 9 binding energies of H, O and small molecules on Ru, Rh and Ir, derived from measurements, the mean absolute error was 0.33 eV (29% of the mean size) in rev-vdW-DF2, 0.49 (43%) in r²SCAN+rVV10, 0.33 (29%) in optB88-vdW and 0.29 (25%) in RPBE. In rev-vdW-DF2, all of them were too strong. RPBE's error is mostly that of NH₃ and two alkanes, which it binds too weakly or not at all. In rev-vdW-DF2, 7 differences between them of over 0.2 eV (0.61 on average) were 25% off, and 100% had the right sign. So rev-vdW-DF2 missed our pass mark (0.2 eV and 25%, with differences under 50% off and 85% right in sign). Trends between faces are barely tested. No measured case had a halogen, a precursor or a large ligand, or was on Mo or a compound.", "A random 75 early fragments were searched again, about three times as hard and from another seed. In rev-vdW-DF2 that found a state over 0.1 eV lower (3% of a mean formation energy) in 6 of them, by at most 0.8 eV. The larger ones among them had had about 50 to 65 starts on PET-MAD, where later ones have 112."], "first_starts_that_became_something_else_on_PET-MAD": {"[C]1[CH][CH][CH]2[CH][C][C]12*": 1, "[CH][C]1[C]2[CH][CH][CH][C]12*": 1, "cyclo[C(CCH)CCCHCH]* + H*": 1, "[C]1[CH][C]2[CH][CH][CH][C]12*": 1}, "formation_energy_eV": {"reaction": "7 CH4(g) → cyclo[C(CCH)CCHCHCH]* + 12 H2(g)", "rev-vdW-DF2": 7.76, "r²SCAN+rVV10": 8.64, "optB88-vdW": 7.72, "RPBE": 9.71, "range": "1.99 eV, 24% of their mean size (0.92 eV without RPBE)", "signs": "agree"}, "in_rev-vdW-DF2": {"bonded": "C to 2 Si; C to 1 Ni and 1 Si; C to 1 Si", "bonds_to_the_slab_Å": {"C1–Si(s)": [1.91, 1.97], "C3–Si(s)": [1.92], "C3–Ni(s)": [2.09], "C5–Si(s)": [1.83]}, "own_bonds_Å": {"C1–C3": 1.48, "C3–C4": 1.42, "C4–C5": 1.49, "C5–C6": 1.38, "C6–C8": 1.44, "C4–C10": 1.44, "C8–C10": 1.38}, "bader_charge_e": -2.68, "bader_charges_e": {"C1": -1.19, "C3": -0.72, "C4": -0.06, "C5": -0.77, "C6": -0.03, "C8": -0.03, "C10": -0.04}, "work_function_eV": {"clean": 4.92, "with_it": 4.64}, "d_band_centre_of_the_bonded_atoms_when_clean_eV": -1.9, "largest_move_of_a_slab_atom_Å": 0.38, "poses_and_their_eV_above_it_on_the_structures_mesh": [["C to 2 Si; C to 1 Ni and 1 Si; C to 1 Si", 0.0], ["C to 2 Si; C to 1 Ni and 1 Si (×2)", 0.14], ["C to 2 Si; C to 1 Ni and 1 Si (×2); C to 1 Ni; C to 1 Si", 0.23], ["C to 1 Ni and 1 Si (×2); C to 1 Si (×2)", 0.26], ["C to 1 Ni and 1 Si (×2); C to 2 Si", 0.33]], "structure_Å": "C1 0.00 0.00 0.88; H2 0.39 0.29 1.87; C3 -1.37 -0.56 0.84; C4 -2.38 -0.16 1.75; C5 -3.80 -0.61 1.66; C6 -4.47 -0.07 2.75; H7 -5.53 -0.16 2.95; C8 -3.52 0.68 3.54; H9 -3.76 1.19 4.47; C10 -2.28 0.65 2.94; H11 -1.37 1.11 3.32; Si(s) -0.31 1.51 -0.33; Si(s) 1.29 -0.85 -0.24; Si(s) -1.69 -1.96 -0.44; Ni(s) -2.55 0.52 -0.50; Si(s) -4.19 -1.12 -0.06"}, "run_times": ["a search for a fragment's poses with the learned potential PET-MAD (101 atoms): 976 s on 16 vCPUs (AMD EPYC).", "relaxations with a learned potential, and not DFT (101 atoms): 29 s on one shared H100.", "rev-vdW-DF2 relaxation of a slab, 7 runs (90 to 101 atoms): 40 to 340 s each on 16 vCPUs (AMD EPYC).", "rev-vdW-DF2 single point on a slab, with a search for lower electronic states, 3 runs (90 to 101 atoms): 25 to 399 s each on 16 vCPUs (AMD EPYC, Intel Xeon).", "r²SCAN+rVV10 single point on a slab, with a search for lower electronic states, 2 runs (90 to 101 atoms): 171 to 274 s each on 16 vCPUs (AMD EPYC).", "optB88-vdW single point on a slab, with a search for lower electronic states, 2 runs (90 to 101 atoms): 38 to 103 s each on 16 vCPUs (AMD EPYC).", "RPBE single point on a slab, with a search for lower electronic states, 2 runs (90 to 101 atoms): 40 to 66 s each on 16 vCPUs (AMD EPYC).", "rev-vdW-DF2 force constants of an adsorbate by finite differences in the DFT code, 2 runs (101 atoms): 995 to 1,031 s each on 16 vCPUs (AMD EPYC)."]}